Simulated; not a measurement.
{"formula": "Al4Sb3As", "space_group": "P-43m", "property": "a dopant's or impurity's charge states, levels and formation energy", "of": {"defect": "Si on Sb's site"}, "series": ["Guests on Sb's site in Al4Sb3As (P-43m)", "Si on Sb's site in different crystals"], "results": {"r²SCAN+rVV10": {"method": {"name": "r²SCAN+rVV10 supercell at one k-point, searched from several starting structures in PBEsol, corrected for its size, and set against HSE06's band edges, with the energies of the states that are stable or nearly so from a larger supercell of 96 atoms at four k-points", "program": "VASP 6.6.1 for the supercells and the alignment of the band edges, and our DFT code for the host's permittivities, gap in HSE06 and competing phases, with our own scripts for the search, the relaxations and the size correction", "known_error": "As it's run here, 23 levels of single acceptors were 0.20 eV from measured ones on average, or 48% of their mean depth, and mostly too deep. It gave no value for 1 more, which may be the harder ones. The tests of the method as it's run here weren't blind: the calculation, and our rules for which values count, were refined after results on those cases had been seen, though nothing was fitted to them. With earlier builds and no larger supercell, a blind test missed our pass mark on 15 acceptors, whose depths were 0.20 eV from measured ones on average (75% of the mean depth), and mostly too large. Formation energies were checked only for 8 interstitial 3d metals in Si, and were 0.43 eV (16%) from measured ones on average, and mostly too low.", "formation_energies": "They are VASP's, all raised by 0.04 eV, which is our DFT code's difference from it on single points at a charge of −1, each with its own elements. That is because VASP's PAW files here are lighter."}, "values": {"host_band_gap_in_HSE06_eV": 1.42, "stable_charges": [0, -1], "transition_levels": [{"charges": "0/-1", "above_valence_band_eV": 0.1, "below_conduction_band_eV": 1.33, "kind": "probably a shallow acceptor"}], "formation_energy_with_fermi_level_at_valence_band_top_eV": {"0": 1.17, "-1": 1.26}, "formation_energy_with_fermi_level_in_mid_gap_eV": 0.55, "growth_for_these_energies": {"favours_the_defect": "most", "chemical_potentials_from_elements_at_0_K_eV": {"Si": 0.0, "Sb": -0.48}, "in_equilibrium_with": ["the phases into which the crystal would decompose, in its place", "elemental Al", "elemental Si", "solid AlSb from the Materials Project"]}, "unpaired_electrons": {"0": 1, "-1": 0}}, "bader_charges": {"method": "Bader's partition of r²SCAN+rVV10's density in our DFT code, on VASP's structures and spins, in units of e. They are usually much smaller than formal charges.", "by_the_cell's_charge": {"0": {"guest": -2.14, "atom_that_it_replaces": -1.87, "nearest_neighbours": [{"element": "Al", "count": 4, "mean_charge": 1.88, "in_the_perfect_crystal": 1.91}]}, "−1": {"guest": -2.33, "atom_that_it_replaces": -1.87, "nearest_neighbours": [{"element": "Al", "count": 4, "mean_charge": 1.89, "in_the_perfect_crystal": 1.91}]}}}, "second_code": {"method": "Our DFT code repeated the stable states in r²SCAN+rVV10 as single points on VASP's structures and spins, with its own PAW files and its own energies of the elements. It then searched each for a lower electronic state, with the spin free and the atoms held. The structures, the band edges, any change in a larger supercell and any hydrogen-like estimate are taken from the first calculation, so those aren't checked.", "levels_above_valence_band": {"(0/−1)": {"VASP_eV": 0.1, "dft_eV": 0.1, "difference_as_percent_of_the_gap": -0.1}}, "formation_energy_from_the_elements_in_mid_gap": {"VASP_eV": 0.99, "dft_eV": 1.03, "difference_as_percent": 4.2}, "search_by_charge": {"0": "It found no state more than 0.05 eV lower.", "−1": "It found no state more than 0.05 eV lower."}}}, "HSE06": {"method": {"name": "HSE06 supercell at one k-point, with the atoms relaxed from where r²SCAN+rVV10 left them after a search in PBEsol, and corrected for its size, with r²SCAN+rVV10's changes of energy in a larger supercell of 96 atoms at four k-points", "program": "Our DFT code, after the semilocal runs in VASP 6.6.1, with our own scripts for the search, the relaxations and the size correction", "known_error": "As it's run here, 22 levels of single acceptors were 0.12 eV from measured ones on average, or 29% of their mean depth. It gave no value for 2 more, which may be the harder ones. The tests of the method as it's run here weren't blind: the calculation, and our rules for which values count, were refined after results on those cases had been seen, though nothing was fitted to them."}, "values": {"host_band_gap_eV": 1.42, "stable_charges": [0, -1], "transition_levels": [{"charges": "0/-1", "above_valence_band_eV": 0.19, "below_conduction_band_eV": 1.24, "doubt": "Its hole may be widely spread, which in so small a cell makes it too deep"}]}}, "DD-RSH-CAM": {"method": {"name": "DD-RSH-CAM supercell at one k-point, with the atoms relaxed from where r²SCAN+rVV10 left them after a search in PBEsol, and corrected for its size, with r²SCAN+rVV10's changes of energy in a larger supercell of 96 atoms at four k-points", "program": "Our DFT code, after the semilocal runs in VASP 6.6.1, with our own scripts for the search, the relaxations and the size correction", "known_error": "As it's run here, 20 levels of single acceptors were 0.53 eV from measured ones on average, or 122% of their mean depth, and mostly too deep. We count that as a miss. It gave no value for 4 more, which may be the harder ones. The tests of the method as it's run here weren't blind: the calculation, and our rules for which values count, were refined after results on those cases had been seen, though nothing was fitted to them."}, "values": {"host_band_gap_eV": 1.47, "stable_charges": [0, -1], "transition_levels": [{"charges": "0/-1", "above_valence_band_eV": 0.25, "below_conduction_band_eV": 1.22, "doubt": "Its hole may be widely spread, which in so small a cell makes it too deep"}]}}}, "formation_energy_from_the_elements_in_mid_gap": {"about": "The guest comes from its element at 0 K, and any atom that it replaces returns to its own, so no compound limits their chemical potentials. The Fermi level is in the middle of HSE06's gap, and each method has its own lowest charge there. The elements have r²SCAN's structures and magnetic orders in each method, but for weak moments and moves worth under 0.05 eV, and any change that r²SCAN found in a larger supercell is added in each. Unless it's noted otherwise, the r²SCAN and rev-vdW-DF2 values are VASP's, shifted by our DFT code's difference from it on single points in r²SCAN. The HSE06 value comes from the same code and supercells as its levels, with no dispersion forces. The rev-vdW-DF2 value comes from single points in VASP on r²SCAN's structures and spins, at each charge within 0.5 eV of the lowest in r²SCAN. HSE06's and rev-vdW-DF2's formation energies haven't been checked against measurements.", "r²SCAN+rVV10": {"program": "VASP, shifted towards our DFT code", "charge": -1, "energy_eV": 1.03}, "HSE06": {"program": "our DFT code", "charge": -1, "energy_eV": 1.01, "by_charge_with_fermi_level_at_valence_band_top_eV": {"0": 1.54, "−1": 1.72}}, "rev-vdW-DF2": {"program": "VASP, shifted towards our DFT code", "charge": -1, "energy_eV": 0.71}, "agreement": {"on_the_sign": "they agree", "spread_eV": 0.32, "spread_as_percent_of_the_mean_size": 35}}, "explaining_quantities": {"about": "These are for the first supercell, and the charges that came out stable, except those whose energy is only an estimate. Each functional relaxes from the last one's structure, and stops once it's predicted to gain under 8 meV more (16 in r²SCAN, after its first step), so distances may be a few hundredths of an Å off its own minimum, or still the last one's. One k-point can split bonds that should be equal, by as much as 6% for a soft centre in a narrow gap, and so a splitting of that size doesn't show a real distortion. A guest's move off its site may be false too. Orbitals are Kohn–Sham ones at the supercell's one k-point, which misses the band edges, and count from that functional's own valence-band top with no correction for the cell's charge, so they aren't transition levels. The nearest atoms needn't all be bonded.", "host_band_edges_on_r²SCAN+rVV10's_structure_with_the_mean_potentials_aligned": {"r²SCAN+rVV10": {"valence_band_top_eV": 0.0}, "HSE06": {"valence_band_top_eV": -0.26, "conduction_band_bottom_eV": 1.17}}, "host_static_permittivity_in_r²SCAN_principal_values": [11.3, 11.3, 11.3], "r²SCAN+rVV10": {"moments_and_shares": "within VASP's atomic spheres", "nearest_atoms_of_the_replaced_atom_Å": {"Al": [2.65, 2.65, 2.65, 2.65]}, "by_charge": {"0": {"no_atom_moved_in_this_functional": true, "nearest_atoms_Å": {"Al": [2.44, 2.45, 2.48, 2.48]}, "guest_off_its_site_Å": 0.03, "largest_move_of_a_host_atom_Å": 0.2, "the_cell's_moment_μB": 1, "moment_on_the_guest_μB": 0.08, "highest_filled_orbital": {"eV": -0.42, "percent_on_the_guest": 6}, "lowest_empty_orbital": {"eV": -0.25, "percent_on_the_guest": 15}}, "-1": {"no_atom_moved_in_this_functional": true, "nearest_atoms_Å": {"Al": [2.44, 2.44, 2.44, 2.44]}, "guest_off_its_site_Å": 0.01, "largest_move_of_a_host_atom_Å": 0.21, "the_cell's_moment_μB": 0, "highest_filled_orbital": {"eV": -0.33, "percent_on_the_guest": 13}, "lowest_empty_orbital": {"eV": 1.69, "percent_on_the_guest": 0}}}}, "HSE06": {"moments_and_shares": "Hirshfeld's and Voronoi's, in our DFT code", "nearest_atoms_of_the_replaced_atom_Å": {"Al": [2.65, 2.65, 2.65, 2.65]}, "by_charge": {"0": {"nearest_atoms_Å": {"Al": [2.46, 2.46, 2.5, 2.5]}, "guest_off_its_site_Å": 0.04, "largest_move_of_a_host_atom_Å": 0.19, "the_cell's_moment_μB": 1, "moment_on_the_guest_μB": 0.24, "highest_filled_orbital": {"eV": -0.47, "percent_on_the_guest": 5}, "lowest_empty_orbital": {"eV": -0.03, "percent_on_the_guest": 21}}, "-1": {"no_atom_moved_in_this_functional": true, "nearest_atoms_Å": {"Al": [2.44, 2.44, 2.44, 2.44]}, "guest_off_its_site_Å": 0.01, "largest_move_of_a_host_atom_Å": 0.21, "the_cell's_moment_μB": 0, "highest_filled_orbital": {"eV": -0.38, "percent_on_the_guest": 12}, "lowest_empty_orbital": {"eV": 2.02, "percent_on_the_guest": 2}}}}, "DD-RSH-CAM": {"moments_and_shares": "Hirshfeld's and Voronoi's, in our DFT code", "nearest_atoms_of_the_replaced_atom_Å": {"Al": [2.65, 2.65, 2.65, 2.65]}, "by_charge": {"0": {"nearest_atoms_Å": {"Al": [2.45, 2.46, 2.49, 2.5]}, "guest_off_its_site_Å": 0.03, "largest_move_of_a_host_atom_Å": 0.19, "the_cell's_moment_μB": 1, "moment_on_the_guest_μB": 0.22, "highest_filled_orbital": {"eV": -0.46, "percent_on_the_guest": 6}, "lowest_empty_orbital": {"eV": 0.1, "percent_on_the_guest": 19}}, "-1": {"no_atom_moved_in_this_functional": true, "nearest_atoms_Å": {"Al": [2.44, 2.44, 2.44, 2.44]}, "guest_off_its_site_Å": 0.01, "largest_move_of_a_host_atom_Å": 0.21, "the_cell's_moment_μB": 0, "highest_filled_orbital": {"eV": -0.38, "percent_on_the_guest": 12}, "lowest_empty_orbital": {"eV": 2.07, "percent_on_the_guest": 2}}}}}, "structure": {"host": {"relaxed_in": "r²SCAN+rVV10", "relaxed_by": "our DFT code", "cell": {"a": 6.035}, "sites": [["Al", "4e", 0.2401, 0.2401, 0.2401], ["Sb", "3c", 0, 0.5, 0.5], ["As", "1a", 0, 0, 0]], "starting_structure": "an ordered model of a disordered alloy, made by putting other elements into a structure from the Materials Project or the Crystallography Open Database and relaxing it with the learned potential PET-OMat"}, "defect_in_r²SCAN+rVV10": {"supercell_vectors_Å": [[-6.035, -6.035, 6.035], [-6.035, 6.035, 6.035], [-6.035, 0.0, -12.07]], "the_16_nearest_atoms_from_the_guest_by_charge_Å": {"0": [["Al", 1.32, -1.43, -1.47], ["Al", -1.32, -1.43, 1.48], ["Al", -1.3, 1.52, -1.46], ["Al", 1.3, 1.52, 1.46], ["Sb", -2.97, 0.04, -2.97], ["Sb", 2.97, 0.04, 2.97], ["Sb", -2.98, -2.96, 0.02], ["Sb", 2.99, -2.96, -0.02], ["As", 0.01, -2.97, -3.0], ["As", -0.01, -2.97, 3.0], ["Sb", -2.98, 0.0, 3.0], ["Sb", 2.99, 0.0, -3.0], ["Sb", -2.99, 3.01, -0.01], ["Sb", 2.99, 3.01, 0.01], ["As", 0.0, 3.03, 3.0], ["As", 0.0, 3.03, -3.0]], "-1": [["Al", -1.33, 1.44, -1.45], ["Al", 1.34, -1.44, -1.45], ["Al", 1.33, 1.45, 1.45], ["Al", -1.33, -1.45, 1.45], ["As", 0.01, 2.98, 2.98], ["As", -0.01, 2.98, -2.98], ["Sb", -2.99, 2.98, -0.02], ["As", -0.01, -2.99, 2.98], ["As", 0.02, -2.99, -2.98], ["Sb", 3.0, 2.98, 0.01], ["Sb", 2.99, 0.01, 2.98], ["Sb", -2.99, 0.01, -2.99], ["Sb", -2.99, -0.02, 2.99], ["Sb", -2.99, -3.0, 0.02], ["Sb", 2.99, -3.0, -0.02], ["Sb", 3.0, -0.02, -3.0]]}}}, "notes": {"on all the methods": ["Charges from +1 to −1 were calculated, in a supercell of 48 atoms whose images lie 10.5 Å apart. There, at one mean-value k-point, away from Γ, VASP relaxed 18 defect structures with PBEsol, and then, with r²SCAN+rVV10, the best at each charge that the defect held. A relaxation stops, often at its first step in the second functional, once it is predicted to gain under 4 meV more in the first or 8 meV in the second (16 after its first step), and that gain is counted. One that runs out of steps may have up to 50 meV left. The size correction (after Kumagai and Oba) uses a static permittivity of 11.3. Of the structures in PBEsol, 8 began from random distortions, at charges of 0 and −1. Where PBEsol left other forms near the best there, the lowest few were relaxed in r²SCAN+rVV10 too. That stage found no clearly lower state that is counted.", "Only the nearest neighbours are listed, so longer bonds may be left out.", "Every value leaves out spin–orbit coupling, which in r²SCAN+rVV10 narrows the host's gap by 0.18 eV (16%).", "The host was relaxed with its symmetry kept. On a coarser k-mesh that both codes took, VASP's gap with the supercell's PAW files differs from our DFT code's in HSE06 by +0.018 eV (+1.3%), and in DD-RSH-CAM by +0.088 eV (+6.0%). The conduction-band bottom is set by our DFT code's gap, so depths below it from VASP's cells would change by as much against VASP's own.", "DD-RSH-CAM's share of exact exchange comes from the electronic permittivity in r²SCAN, and wasn't made self-consistent. Fitted to the screening in the random-phase approximation on r²SCAN's bands, its inverse range is 1.16 Å⁻¹.", "The search can still miss a lower structure. In 91 settled defects of a random sample, twelve further random starting structures at each charge that they held lowered the least energy at some Fermi level by over 0.1 eV in 11, in r²SCAN's first supercell. The median of those falls was 0.4 eV (17% of the gap), and the largest 1.9 eV. Counting unstable charges too, 27 of 424 states fell by over 0.1 eV. This record's values include no such further random structures.", "To scale any error here, 0.1 eV is 7% of this crystal's gap in HSE06. The tests and other runs of ours that the methods' notes cite mostly used earlier builds of the programs."], "on r²SCAN+rVV10": ["Unless it is said below, a deep level stays put while those edges move, so its depth changes by that edge's shift.", "With r²SCAN+rVV10, VASP also relaxed the states that are stable or nearly so in a larger supercell, of 96 atoms whose images lie 14.8 Å apart, and corrected them likewise. That changed their energies by −0.30 eV at 0 and −0.01 eV at −1. In that cell they and the perfect crystal were last relaxed with four k-points in place of one, which by itself changed their energies by up to 0.01 eV, except that a state with a trapped or a widely spread carrier kept one, and takes that change from a state without it. The results include those changes, while the structures are the first cell's. Any other charge takes the change of the nearest one that was repeated. Counting from the valence-band top, the first cell alone gave (0/−1) shallow, about 0.059 eV from the valence-band top by a hydrogen-like model.", "At a charge of 0 the hole has a wide orbital made of the band's own states, so that hole's energy is counted from the valence-band top, and moves with it from r²SCAN to HSE06.", "At a charge of −1, it has 4 Al at 2.44 Å, where Sb had 4 Al at 2.65 Å. At a charge of 0, with one unpaired electron and 34% of the atoms' spin on one Si and two Sb, it has 4 Al at 2.44 to 2.48 Å, where Sb had 4 Al at 2.65 Å.", "These energies put the crystal 26 meV per atom above its competing phases of other formulas, which is within the functional's error, so it is taken as level with them, which narrows the chemical potentials' range or fixes them.", "With the Fermi level less than 0.16 eV below the conduction-band bottom its energy is below zero, so it would form until it had pushed the Fermi level back.", "The level (0/−1) is probably shallow, since nearly all of its depth is the correction for the cell's size.", "The chemical potentials rest on energies at 0 K in r²SCAN+rVV10, by our DFT code, of the elements, the host and any competing phases, each relaxed within its symmetry and searched for lower magnetic states in small cells. Those phases were picked from lists of known and predicted crystals by earlier calculations and learned potentials' estimates, so one may have been missed. Unmeasured cells that seem to be only the host with a little of the guest weren't counted."], "on HSE06": ["Our DFT code then relaxed the perfect cell and two of the defect's structures in HSE06, on the same lattice but without dispersion forces. The perfect cell's atoms moved by up to 0.01 Å, which gained 0.00 eV, and the defect's structures were given the same moves beforehand. The valence-band top and the gap of 1.42 eV are HSE06's by our DFT code for the crystal's own cell, whose atoms were relaxed likewise, but on a k-mesh and with its symmetry kept. That hardly changed the gap.", "A carrier is widely spread in the hybrid. In so small a cell such a hole's exchange with itself and the size correction tend to make its level too deep, and it may really be shallow.", "At each structure's end our DFT code searched for a lower electronic state, with the net spin free. The atoms were held in that search, so it can miss a state that is lower only once they have moved. For the states that count it found none more than 0.03 eV lower.", "With r²SCAN+rVV10, VASP also relaxed the states that are stable or nearly so in a larger supercell, of 96 atoms whose images lie 14.8 Å apart, and corrected them likewise. That changed their energies by −0.30 eV at 0 and −0.01 eV at −1. In that cell they and the perfect crystal were last relaxed with four k-points in place of one, which by itself changed their energies by up to 0.01 eV, except that a state with a trapped or a widely spread carrier kept one, and takes that change from a state without it. HSE06 wasn't run in that cell, and its energies at those charges are given the same changes. Any other charge takes the change of the nearest one that was repeated.", "As the Fermi level rises through the gap, the defect's charge goes from 0 to −1. (0/−1) lies 0.19 eV above the valence-band top and 1.24 eV below the conduction-band bottom. No positive state was found to be stable in the gap.", "Counting from the valence-band top, the study from r²SCAN+rVV10's energies, in the same gap, has (0/−1) at 0.10 eV.", "At a charge of −1, it has 4 Al at 2.44 Å, where Sb had 4 Al at 2.65 Å. At a charge of 0, with one unpaired electron, it has 4 Al at 2.46 to 2.50 Å, where Sb had 4 Al at 2.65 Å.", "The defect's own relaxation in HSE06 gained 0.02 eV at 0 and 0.00 eV at −1. At a charge of 0 a carrier has a wide orbital, which in so small a cell gains up to 0.10 eV too much by exchange with itself, so it may be bound that much less.", "The following capture's numbers are only for information, and aren't settled, since a carrier has a wide orbital, which so small a cell confines. At a charge of 0 the defect can capture an electron from the conduction-band bottom, which frees 1.24 eV. Of that relaxation, 0.02 eV is the correction for the cell's size, mostly for the ions' polarisation beyond it. The motion and its forces are only those within the cell. They relax too little within the cell for the phonons' energy to be told from noise, but by a classical estimate the band is 0.17 eV wide at half its height at 300 K. As it came, that energy is 36 meV, for a Huang–Rhys factor of 2.8, which is only for information. The two states' parabolas cross 3.2 eV up, which is the classical barrier to capture without light. Any error in HSE06's gap passes into these energies."], "on DD-RSH-CAM": ["Our DFT code then relaxed the perfect cell and two of the defect's structures in DD-RSH-CAM, on the same lattice but without dispersion forces. The perfect cell's atoms hardly moved. The valence-band top and the gap of 1.47 eV are DD-RSH-CAM's by our DFT code for the crystal's own cell, whose atoms were relaxed likewise, but on a k-mesh and with its symmetry kept. That hardly changed the gap. DD-RSH-CAM's share of exact exchange falls from 100% at short range to 10% at long range, which is the inverse of the crystal's electronic permittivity, and is half way between at 0.4 Å.", "A carrier is widely spread in the hybrid. In so small a cell such a hole's exchange with itself and the size correction tend to make its level too deep, and it may really be shallow.", "At each structure's end our DFT code searched for a lower electronic state, with the net spin free. The atoms were held in that search, so it can miss a state that is lower only once they have moved. For the states that count it found none more than 0.03 eV lower.", "With r²SCAN+rVV10, VASP also relaxed the states that are stable or nearly so in a larger supercell, of 96 atoms whose images lie 14.8 Å apart, and corrected them likewise. That changed their energies by −0.30 eV at 0 and −0.01 eV at −1. In that cell they and the perfect crystal were last relaxed with four k-points in place of one, which by itself changed their energies by up to 0.01 eV, except that a state with a trapped or a widely spread carrier kept one, and takes that change from a state without it. DD-RSH-CAM wasn't run in that cell, and its energies at those charges are given the same changes. Any other charge takes the change of the nearest one that was repeated.", "As the Fermi level rises through the gap, the defect's charge goes from 0 to −1. (0/−1) lies 0.25 eV above the valence-band top and 1.22 eV below the conduction-band bottom. No positive state was found to be stable in the gap.", "Counting from the valence-band top, the study from r²SCAN+rVV10's energies, in HSE06's gap of 1.4 eV, has (0/−1) at 0.10 eV. That puts (0/−1) 1.33 eV below HSE06's conduction-band bottom.", "At a charge of −1, it has 4 Al at 2.44 Å, where Sb had 4 Al at 2.65 Å. At a charge of 0, with one unpaired electron, it has 4 Al at 2.45 to 2.50 Å, where Sb had 4 Al at 2.65 Å.", "The defect's own relaxation in DD-RSH-CAM gained 0.01 eV at 0 and 0.00 eV at −1. At a charge of 0 a carrier has a wide orbital, which in so small a cell gains up to 0.17 eV too much by exchange with itself, so it may be bound that much less.", "The following capture's numbers are only for information, and aren't settled, since a carrier has a wide orbital, which so small a cell confines. At a charge of 0 the defect can capture an electron from the conduction-band bottom, which frees 1.22 eV. Of that relaxation, 0.02 eV is the correction for the cell's size, mostly for the ions' polarisation beyond it. The motion and its forces are only those within the cell. They relax too little within the cell for the phonons' energy to be told from noise, but by a classical estimate the band is 0.16 eV wide at half its height at 300 K. As it came, that energy is 37 meV, for a Huang–Rhys factor of 2.5, which is only for information. The two states' parabolas cross 3.5 eV up, which is the classical barrier to capture without light. Any error in DD-RSH-CAM's gap passes into these energies."]}, "run_times": ["HSE06 single point, with a search for lower states, in our DFT code, 2 runs (48 atoms): 84 to 87 s each on 8 vCPUs (AMD EPYC, Intel Xeon).", "HSE06 relaxation, with a search for lower states, in our DFT code (48 atoms): 15 s on one H200.", "HSE06 band edges of the host in our DFT code (8 atoms): 7 s on 16 vCPUs (AMD EPYC).", "HSE06 relaxation of the host's own cell in our DFT code (8 atoms): 12 s on 8 vCPUs (Intel Xeon).", "HSE06 band edges of the host in our DFT code (8 atoms): 7 s on 8 vCPUs (AMD EPYC).", "HSE06 relaxation, with a search for lower states, in our DFT code, 2 runs (48 atoms): 196 to 264 s each on 8 vCPUs (Intel Xeon).", "DD-RSH-CAM single point, with a search for lower states, in our DFT code, 2 runs (48 atoms): 79 to 124 s each on 8 vCPUs (AMD EPYC, Intel Xeon).", "DD-RSH-CAM relaxation, with a search for lower states, in our DFT code, 3 runs (48 atoms): 78 to 238 s each on 8 vCPUs (AMD EPYC).", "DD-RSH-CAM band edges of the host in our DFT code (8 atoms): 8 s on 16 vCPUs (AMD EPYC).", "DD-RSH-CAM relaxation of the host's own cell in our DFT code (8 atoms): 22 s on 8 vCPUs (Intel Xeon).", "DD-RSH-CAM band edges of the host in our DFT code (8 atoms): 44 s on 8 vCPUs (Intel Xeon).", "HSE06 single point of a reference in our DFT code, 2 runs (2 atoms): 7 to 18 s each on 8 vCPUs (AMD EPYC).", "r²SCAN+rVV10 single point, with a search for lower states, in our DFT code, 3 runs (48 atoms): 49 to 94 s each on 8 vCPUs (Intel Xeon).", "r²SCAN+rVV10 single point of a reference in our DFT code, 2 runs (2 atoms): 3 to 18 s each on 8 vCPUs (AMD EPYC, Intel Xeon)."]}